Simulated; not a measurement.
{"formula": "RbHgTlTe", "space_group": "F-43m", "property": "orbital make-up of the electronic states", "method": {"name": "r²SCAN+rVV10, with Löwdin's projections of the states", "program": "our DFT code", "known_error": "In our tests on 61 crystals, our DFT code and VASP agreed within 0.05 eV on a centre and 1 point on a share nine times in ten, but another choice of orbitals often changes a share by 10 to 60% of itself, and typically moves a centre by 0.1 eV, or by 0.3 for an early metal's d and 0.7 for a metal's p."}, "notes": ["Our DFT code projects the states on free atoms' orbitals, made orthogonal by Löwdin's method, and our own script averages over energy, so counts and shares are approximate.", "A shell's centre is the mean energy of the middle 80% of its filled states, over all its element's atoms, and its marks are the means around their 10% and 90% points. Its count includes its share of the bonds, so a formally empty shell has one too.", "Energies are from the valence-band top, and states are counted down to −17 eV. A shell may have gaps between its marks, so its centre is a mean and needn't be a level. Weight in a distant band can pull a mark far out, and the centre too.", "The shares of the highest filled and the lowest empty state are means over any states that are degenerate with them. Those within 0.3 eV can differ, since a flatter band nearby can outweigh that state.", "The rest of the states lies in shells that aren't named, such as most elements' outer s, or in no orbital, as between the atoms. Most metals' empty p shells aren't projected on, so their neighbours' counts and shares take in part of that weight.", "These states are calculated without spin–orbit coupling, which would split Hg 5d, Rb 4p, Te 5p and Tl 6p.", "The remaining notes are on the crystal's structure and ground state.", "The gap in r²SCAN+rVV10 is typically 20 to 30% too narrow, by our tests.", "With spin–orbit coupling a gap in r²SCAN+rVV10 is usually too narrow, so it needn't be nearer the real one than the gap without."], "values": {"filled_shells": {"Rb 4p": {"electrons_per_atom": 6.0, "centre_eV": -11.19, "lower_mark_eV": -11.4, "upper_mark_eV": -10.8}, "Hg 5d": {"electrons_per_atom": 10.0, "centre_eV": -6.48, "lower_mark_eV": -6.6, "upper_mark_eV": -6.4}, "Tl 6s": {"electrons_per_atom": 1.9, "centre_eV": -5.14, "lower_mark_eV": -6.5, "upper_mark_eV": -1.6}, "Tl 6p": {"electrons_per_atom": 1.4, "centre_eV": null, "lower_mark_eV": null, "upper_mark_eV": -0.7}, "Te 5s": {"electrons_per_atom": 1.8, "centre_eV": -9.67, "lower_mark_eV": -10.8, "upper_mark_eV": -8.3}, "Te 5p": {"electrons_per_atom": 4.8, "centre_eV": -1.04, "lower_mark_eV": -2.8, "upper_mark_eV": -0.2}}, "shares_within_0.3_eV_of_the_valence_band_top_percent": {"Te 5p": 75, "Tl 6s": 11, "Tl 6p": 5, "Te 5s": 1, "the rest": 8}, "shares_within_0.3_eV_of_the_conduction_band_bottom_percent": {"Tl 6p": 58, "Te 5p": 10, "Te 5s": 4, "Tl 6s": 1, "the rest": 27}, "shares_of_the_highest_filled_state_percent": {"Te 5p": 83, "Tl 6s": 14, "the rest": 3}, "shares_of_the_lowest_empty_state_percent": {"Tl 6p": 71, "Te 5s": 8, "the rest": 21}}, "structure": {"cell": {"a": 8.21}, "sites": [["Rb", "4a", 0, 0, 0], ["Hg", "4c", 0.25, 0.25, 0.25], ["Tl", "4b", 0.5, 0.5, 0.5], ["Te", "4d", 0.75, 0.75, 0.75]], "relaxed_in": "r²SCAN+rVV10", "starting_structure": "a calculated one from the Alexandria database"}, "ground_state": {"method": "r²SCAN+rVV10", "program": "our DFT code", "energy_above_hull_meV_per_atom": 51, "magnetic_order": "none"}, "notes_on_the_results": {"notes": ["Part of Tl 6p lies far down, among the s bands, which pull its lower mark down to −8.7 eV, and can pull its centre too, which comes out at −2.54 eV, so neither is given as a value.", "The highest energy at which Rb 4p holds most of the states is −11.06 eV, and the next band begins 0.95 eV above that."]}, "run_times": {"this_property": ["Our DFT code, r²SCAN+rVV10 single point with density of states (4 atoms, 6×6×6 k-mesh, 12×12×12 k-mesh for the density of states): 22 s on 4 vCPUs (Intel Xeon)."]}}